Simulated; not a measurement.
{"formula": "SrCa3Rh", "space_group": "Pm-3m", "property": "Bader charges", "method": {"name": "r²SCAN, with Bader's analysis of the density", "program": "our DFT code", "known_error": "In our tests on over 100 crystals, our DFT code's and VASP's mean charges of an element differed by 0.01 e in the median, and by about 0.3 e at most, in perchlorates, where our DFT code's match a calculation with all the electrons."}, "notes": ["A Bader charge is not an oxidation state: in a salt it's usually smaller, and in an alloy it also counts how the atoms share the space.", "Our own script averages the atoms' charges, and gives any maximum of the density on a bond between two like atoms of a non-metal or metalloid to those atoms."], "caution": "Some of these results are doubtful; see the notes after them.", "structure": {"cell": {"a": 5.649}, "sites": [["Sr", "1a", 0, 0, 0], ["Ca", "3c", 0, 0.5, 0.5], ["Rh", "1b", 0.5, 0.5, 0.5]], "relaxed_in": "r²SCAN", "starting_structure": "a calculated one from the Alexandria database"}, "values": {"mean_charges_e": null}, "ground_state": {"method": "r²SCAN", "program": "our DFT code", "energy_above_hull_meV_per_atom": 35, "magnetic_order": "ferromagnetic", "kind_of_order_is_decided_in_this_method": false}, "notes_on_the_results": {"notes": ["A run for this analysis departs from the ground state's: a moment differs by 0.41 μB. So one of the two isn't converged, or they are in different states. For that reason its figures, which follow, don't count as the crystal's values.", "Bader charges, in e, as each element's mean: Sr +0.76, Ca +1.08 and Rh −3.99.", "The atoms' regions have mean volumes, in Å³, of: Sr 36.9, Ca 21.4 and Rh 79.3.", "The remaining notes are on the crystal's structure and ground state.", "The magnetic order is undecided, since a rougher run with opposed spins, which are slight within the atomic spheres, ended near or below parallel spins and wasn't followed up. DFT often gives a metal weak moments that the real one lacks, so this one's may not be real."]}, "run_times": {"this_property": ["Our DFT code, r²SCAN single point with Bader charges, 2 runs (5 atoms, 500 k-points, spin-polarised): 40 to 49 s each on 4 vCPUs (Intel Xeon)."]}}